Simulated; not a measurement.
{"title": "On GaF₃(01-12) at its fivefold site, one Ga atom takes 1 NH₃", "sort": "ligand addition", "process": "A model of a step in thermal atomic layer etching. Materials and reagents are varied systematically, so this pair needn't be a known or workable etch.", "surface": "GaF₃(01-12) at its fivefold site. The reacting atom is one of the top Ga atoms, chosen for its low coordination. It starts with 5 F as neighbours, of which no F is terminal.", "notation": "Each energy is that of its equation's right side less the left, so it's negative where energy is released. What isn't in square brackets is a gas.", "series": [{"series": "On fluorides and fluorinated surfaces, a metal atom takes 1 NH₃", "what_changes": "the surface", "here": "GaF₃(01-12) at its fivefold site"}, {"series": "On surfaces of GaF₃, a metal atom takes 1 NH₃", "what_changes": "the face or the site", "here": "GaF₃(01-12) at its fivefold site"}, {"series": "On the fivefold site of the (01-12) face of a trifluoride of corner-sharing octahedra, a metal atom takes 1 NH₃", "what_changes": "the compound", "here": "GaF₃"}, {"series": "On GaF₃(01-12) at its fivefold site, one Ga atom takes 1 of a neutral base", "what_changes": "the ligand", "here": "NH₃"}, {"series": "On GaF₃(01-12) at its fivefold site, one Ga atom takes one NH₃ after another", "what_changes": "their number", "here": 1}], "method": {"slab": "The slab was cut from the crystal, at r²SCAN+rVV10's lattice, as a stoichiometric and nonpolar one whose ending the learned potential PET-MAD chose. Both its sides were relaxed in r²SCAN+rVV10 before its lowest atoms were held. For this record DFT relaxed all but the 56 held atoms of the slab's 192 (Ga₄₈F₁₄₄), in a periodic cell of 14.21 by 14.21 Å at 86° (2.01 nm²) that is 30 Å high.", "dft": "Plane-wave PAW DFT in our DFT code, with a cutoff of 570 eV (around which the plane waves fade out), the Γ point alone, Gaussian smearing of 0.02 eV and a dipole correction. Each gas is one molecule in a box, at the same cutoff. Structures were converged on r²SCAN+rVV10's own forces, to 0.03 eV/Å unless a doubt says otherwise, by our optimiser, in which a learned potential only chooses the next point. Each energy is then a single point with a search for lower electronic states, magnetic ones included. The values in HSE06-D3(BJ), rev-vdW-DF2, RPBE and ωB97M-V are such single points on r²SCAN+rVV10's structures, and not those methods' own minima or saddles. RPBE has no dispersion term, so can put a state that dispersion binds, as it does a large adsorbed molecule, far too high.", "search": "Each changed surface was searched with the potential PET-MAD-S 1.6, learned from r²SCAN without spin, with D3(BJ) added, in 144 to 480 relaxations from random starts, short hot dynamics, ligands placed anew and hops of anions. Only forms in which every ligand is whole and bonded to the reacting atom, and no other metal atom has moved by over 1.6 Å, were counted. Those counts include a deeper search, from new starts and with more moves of anions, for the surface without its Ga atom and 3 F. The vacancy was also searched without the limit on moves. More starts were then made from these states' forms and their relatives' (with other ligands, or more or fewer, on this slab or a like one), and most were first relaxed and ranked with a second learned potential. Such a start led DFT to the given form of [the surface without its Ga atom and 3 F, with its other metal atoms free to change sites]. This record's counts and times leave out that ranking, and the starts that weren't kept. Molecules' shapes and spins were searched with the learned potential OrbMol-v2. DFT relaxed the lowest one or few of each, and its own lowest is given. A lower form may exist.", "crystal": "The bulk crystal is GaF₃ in the space group R-3c, relaxed in r²SCAN+rVV10, with a 5×5×5 mesh of k-points."}, "known_errors": ["This sort of step hasn't been checked against measurements on surfaces.", "A search with twice the effort and another seed led DFT to a form of one of the changed surfaces over 0.1 eV lower in 11 of 46 repeated cases (by up to 1.33 eV). Those repeats were made without any deeper search. On halides, slabs with 1.5 to 2.1 times the atoms changed 12 cases' energies by 0.076 eV on average (2.1% of their mean size), and by at most 0.22. VASP, on the same structures and where it found the same total moments, changed 26 cases' energies by 0.035 eV on average (1.3% of their mean size), and by at most 0.18. A finer k-mesh changed 24 cases' energies by 0.007 eV on average (0.2% of their mean size), and by at most 0.08.", "With two or more ligands on the atom, one search alone can miss a far lower form. ", "Molecules and crystals passed our check of the changes between like cases, against measured or tabulated enthalpies, which include the vibrations that these energies lack. r²SCAN+rVV10's mean errors, with their shares of the enthalpies' mean size, were 0.17 eV (5%) for 19 sublimations of halides, 0.10 eV (9%) for 13 gaseous dimers and adducts, 0.31 eV (33%) for 9 gas reactions that each exchange two to four F for Cl (half of it from InF₃ alone) and 0.33 eV (35%) for 4 reactions that form gaseous acetylacetonates. In the first two groups its values mostly lie above the enthalpies. On r²SCAN+rVV10's structures the four shares were 4, 8, 50 and 52% in HSE06-D3(BJ); 11, 10, 39 and 46% in rev-vdW-DF2; 43, 42, 41 and 53% in RPBE; 4, 5, 35 and 24% in ωB97M-V.", "Energies are electronic ones, extrapolated to no smearing, with no zero-point, thermal or entropy terms and no spin–orbit coupling. They hold for this slab and coverage, and the slab's size wasn't varied for this case.", "These are differences between minima. No barrier was calculated, nor any decomposition of the ligands, and each gas is the one written molecule, though some would condense or form larger ones."], "values": [{"quantity": "energy to take up the last ligand", "definition": "[the starting surface] + NH₃ → [the surface with 1 NH₃ on its Ga atom]", "eV": {"r²SCAN+rVV10": -2.54, "HSE06-D3(BJ)": -2.41, "rev-vdW-DF2": -2.3, "RPBE": -1.66, "ωB97M-V": -2.46}, "agreement": "The 4 methods with dispersion agree on the sign, and span 0.24 eV, or 9% of r²SCAN+rVV10's value. RPBE, without dispersion, has the same sign as r²SCAN+rVV10."}, {"quantity": "energy for the atom to leave with its ligands", "definition": "[the surface with 1 NH₃ on its Ga atom] → [the surface without its Ga atom and 3 F] + GaF₃(NH₃)", "eV": {"r²SCAN+rVV10": 5.57, "HSE06-D3(BJ)": 4.98, "rev-vdW-DF2": 4.49, "RPBE": 2.64, "ωB97M-V": 5.34}, "agreement": "The 4 methods with dispersion agree on the sign, and span 1.08 eV, or 19% of r²SCAN+rVV10's value. RPBE, without dispersion, has the same sign as r²SCAN+rVV10."}, {"quantity": "energy for the atom to leave as its plain halide", "definition": "[the starting surface] → [the surface without its Ga atom and 3 F] + GaF₃", "eV": {"r²SCAN+rVV10": 4.76, "HSE06-D3(BJ)": 4.23, "rev-vdW-DF2": 3.73, "RPBE": 2.28, "ωB97M-V": 4.55}, "agreement": "The 4 methods with dispersion agree on the sign, and span 1.03 eV, or 22% of r²SCAN+rVV10's value. RPBE, without dispersion, has the same sign as r²SCAN+rVV10."}, {"quantity": "energy of the whole removal from this site", "definition": "[the starting surface] + NH₃ → [the surface without its Ga atom and 3 F] + GaF₃(NH₃)", "eV": {"r²SCAN+rVV10": 3.02, "HSE06-D3(BJ)": 2.58, "rev-vdW-DF2": 2.19, "RPBE": 0.98, "ωB97M-V": 2.89}, "agreement": "The 4 methods with dispersion agree on the sign, and span 0.83 eV, or 27% of r²SCAN+rVV10's value. RPBE, without dispersion, has the same sign as r²SCAN+rVV10."}, {"quantity": "energy of the vacancy's healing", "definition": "[the surface without its Ga atom and 3 F] → [the surface without its Ga atom and 3 F, with its other metal atoms free to change sites]", "eV": {"r²SCAN+rVV10": -1.06, "HSE06-D3(BJ)": -1.05, "rev-vdW-DF2": -1.06, "RPBE": -1.36, "ωB97M-V": -1.1}, "agreement": "The 4 methods with dispersion agree on the sign, and span 0.05 eV, or 5% of r²SCAN+rVV10's value. RPBE, without dispersion, has the same sign as r²SCAN+rVV10."}, {"quantity": "energy of the whole removal from the bulk crystal", "definition": "[one Ga atom's share of the bulk crystal] + NH₃ → GaF₃(NH₃)", "eV": {"r²SCAN+rVV10": 1.19, "HSE06-D3(BJ)": 0.87, "rev-vdW-DF2": 0.67, "RPBE": -0.16, "ωB97M-V": 1.09}, "agreement": "The 4 methods with dispersion agree on the sign, and span 0.52 eV, or 44% of r²SCAN+rVV10's value. RPBE, without dispersion, has the opposite sign to r²SCAN+rVV10."}], "notes": ["The energies of leaving and removal are to the vacancy at the atom's own site. Adding the energy of healing gives them once its neighbours have moved."], "states": {"about": "All of these are r²SCAN+rVV10's, unless a key names another method. An atom's number is its place in the cell, and a bonded neighbour is any atom within about 1.3 times the sum of the covalent radii. A slab's gap and edges are those of the whole thin slab at its k-points, surface states and underside included, so they aren't the material's own. Where a molecule has no bound empty level, its LUMO is a state of its box. The dipole is the whole cell's, and is positive where its positive end is on top. Numbers differ from state to state. Positions are those of the reacting atom, its ligands and their bonded neighbours, or of the atoms around a vacancy, with the vacuum along +z.", "each": [{"state": "the starting surface", "formula": "Ga₄₈F₁₄₄", "bonded_neighbours_Å": {"Ga44": "F173 1.83, F96 1.84, F172 1.84, F171 1.85, F175 1.85"}, "bonds_that_tie_it_to_the_surface_Å": {"Ga44": [1.83, 1.84, 1.84, 1.85, 1.85]}, "bader_charges_e": {"Ga44": 2.23}, "gap_eV": {"r²SCAN+rVV10": 4.49, "HSE06-D3(BJ)": 6.03}, "band_edges_from_the_vacuum_eV": {"r²SCAN+rVV10": {"highest_filled": -10.25, "lowest_empty": -5.76}, "HSE06-D3(BJ)": {"highest_filled": -11.43, "lowest_empty": -5.4}}, "dipole_e_Å": 0.0, "positions_Å": "Ga44 1.17 7.77 14.68; F96 -0.48 7.32 15.37; F171 2.97 8.10 14.45; F172 1.01 9.45 15.44; F173 0.60 8.18 12.99; F175 1.55 5.98 14.48"}, {"state": "the surface with 1 NH₃ on its Ga atom", "formula": "Ga₄₈NH₃F₁₄₄", "other_starts_relaxed_by_dft_lie_higher_by_eV": [0.0], "bonded_neighbours_Å": {"Ga44": "F96 1.90, F172 1.90, F171 1.91, F175 1.92, F173 1.92, N193 1.98"}, "bonds_that_tie_it_to_the_surface_Å": {"Ga44": [1.9, 1.9, 1.91, 1.92, 1.92]}, "ligands'_bonds_to_metal_atoms_Å": ["NH₃: N193–Ga44 1.98"], "rise_from_its_starting_place_Å": 0.24, "bader_charges_e": {"Ga44": 2.17, "N193": -1.21, "sum over the ligands": 0.2}, "gap_eV": {"r²SCAN+rVV10": 4.49, "HSE06-D3(BJ)": 6.03}, "band_edges_from_the_vacuum_eV": {"r²SCAN+rVV10": {"highest_filled": -9.69, "lowest_empty": -5.2}, "HSE06-D3(BJ)": {"highest_filled": -10.86, "lowest_empty": -4.83}}, "dipole_e_Å": 0.62, "positions_Å": "Ga44 1.26 7.71 14.92; F96 -0.54 7.29 15.32; F171 3.04 8.13 14.37; F172 0.94 9.54 15.35; F173 0.71 8.08 13.12; F175 1.56 5.89 14.39; N193 1.72 7.37 16.82; H194 1.50 6.40 17.05; H195 1.14 7.97 17.41; H196 2.70 7.59 17.03"}, {"state": "NH₃", "formula": "NH₃", "bader_charges_e": {"N1": -1.05}}, {"state": "the surface without its Ga atom and 3 F", "formula": "Ga₄₇F₁₄₁", "other_starts_relaxed_by_dft_lie_higher_by_eV": [0.08, 0.1, 0.12, 0.19], "bonded_neighbours_Å": {"F170": "Ga40 1.77", "F172": "Ga44 1.72", "F95": "Ga15 1.73", "Ga47": "F180 1.72, F158 1.84, F173 1.89, F166 1.92, F76 1.93", "Ga44": "F172 1.72, F168 1.85, F169 1.89, F98 1.91, F171 1.92", "Ga45": "F179 1.72, F140 1.83, F127 1.86, F148 1.94, F167 1.97", "Ga31": "F174 1.86, F138 1.87, F141 1.90, F139 1.91, F137 1.92, F140 1.94"}, "gap_eV": {"r²SCAN+rVV10": 4.33, "HSE06-D3(BJ)": 5.87}, "dipole_e_Å": 0.64, "positions_Å": "Ga31 8.52 7.81 14.83; Ga44 1.09 4.17 14.93; Ga45 5.00 7.67 15.12; Ga47 1.45 11.27 14.92; F95 12.64 7.85 16.36; F170 0.66 8.26 12.97; F172 1.39 5.84 15.25"}, {"state": "GaF₃(NH₃)", "formula": "GaNH₃F₃", "bonded_neighbours_Å": {"Ga1": "F4 1.75, F2 1.75, F3 1.75, N5 2.04"}, "bader_charges_e": {"Ga1": 2.06, "F2": -0.74, "F3": -0.74, "F4": -0.74, "N5": -1.13}, "homo_lumo_gap_eV": {"r²SCAN+rVV10": 7.44, "HSE06-D3(BJ)": 8.43}, "positions_Å": "Ga1 7.87 8.64 7.91; F2 8.78 9.00 6.46; F3 6.30 7.91 7.69; F4 8.04 9.77 9.24; N5 8.93 7.05 8.63; H6 9.70 6.84 8.01; H7 8.33 6.23 8.69; H8 9.29 7.26 9.55"}, {"state": "GaF₃", "formula": "GaF₃", "bonded_neighbours_Å": {"Ga1": "F4 1.72, F2 1.72, F3 1.72"}, "bader_charges_e": {"Ga1": 2.07, "F4": -0.69}}, {"state": "the surface without its Ga atom and 3 F, with its other metal atoms free to change sites", "formula": "Ga₄₇F₁₄₁", "other_starts_relaxed_by_dft_lie_higher_by_eV": [0.74, 0.94, 0.95, 1.15, 1.26], "bonded_neighbours_Å": {"F172": "Ga45 1.95, Ga44 1.96", "Ga45": "F95 1.85, F170 1.86, F169 1.90, F172 1.95, F97 1.98, F96 1.99", "F169": "Ga45 1.90, Ga47 1.97", "F170": "Ga45 1.86, Ga40 1.89", "F95": "Ga45 1.85, Ga15 1.92", "Ga15": "F174 1.71, F179 1.89, F99 1.90, F177 1.91, F95 1.92", "Ga31": "F139 1.72, F138 1.84, F137 1.90, F166 1.91, F127 2.01", "Ga16": "F102 1.85, F101 1.87, F100 1.89, F177 1.90, F99 1.91, F98 1.93"}, "gap_eV": {"r²SCAN+rVV10": 4.44, "HSE06-D3(BJ)": 5.98}, "dipole_e_Å": 0.3}]}, "run_times": ["r²SCAN+rVV10 relaxation in our DFT code, with the learned potential PET-MAD choosing the steps, 14 runs (188 to 196 atoms): 59 to 362 s each on 16 vCPUs (AMD EPYC, AMD EPYC 9755, Intel Xeon).", "r²SCAN+rVV10 single point in our DFT code, with a search for lower electronic states, 14 runs (188 to 196 atoms): 98 to 281 s each on 16 vCPUs (AMD EPYC, AMD EPYC 9755, Intel Xeon 6975P-C).", "search for low forms with the learned potential PET-MAD and D3(BJ), 5 runs (188 to 196 atoms): 2,524 to 4,671 s each on 16 vCPUs (AMD EPYC, Intel Xeon).", "search for low forms with the learned potential PET-MAD and D3(BJ) (192 atoms): 2,441 s on 32 vCPUs (Intel Xeon).", "rev-vdW-DF2 single point in our DFT code, with a search for lower electronic states, 4 runs (188 to 196 atoms): 71 to 220 s each on 16 vCPUs (AMD EPYC, AMD EPYC 9755).", "RPBE single point in our DFT code, with a search for lower electronic states, 4 runs (188 to 196 atoms): 50 to 199 s each on 16 vCPUs (AMD EPYC, AMD EPYC 9755, Intel Xeon).", "HSE06-D3(BJ) single point in our DFT code, with a search for lower electronic states, 2 runs (188 to 192 atoms): 20 to 21 s each on one H200.", "ωB97M-V single point in our DFT code, with a search for lower electronic states (192 atoms): 58 s on one H200.", "HSE06-D3(BJ) single point in our DFT code, with a search for lower electronic states, 2 runs (188 to 196 atoms): 21 to 24 s each on one H100.", "ωB97M-V single point in our DFT code, with a search for lower electronic states, 3 runs (188 to 196 atoms): 59 to 67 s each on one H100.", "search for a molecule's low forms with the learned potential OrbMol-v2, 3 runs (4 to 8 atoms): 16 to 22 s each on 8 vCPUs (AMD EPYC).", "r²SCAN+rVV10 relaxation of a molecule in our DFT code, with the learned potential OrbMol-v2 choosing the steps, 3 runs (4 to 8 atoms): 15 to 19 s each on 16 vCPUs (AMD EPYC).", "r²SCAN+rVV10 single point of a molecule in our DFT code, with a search for lower electronic states, 3 runs (4 to 8 atoms): 29 to 99 s each on 8 vCPUs (AMD EPYC, Intel Xeon).", "rev-vdW-DF2 single point of a molecule in our DFT code, with a search for lower electronic states, 3 runs (4 to 8 atoms): 20 to 91 s each on 8 vCPUs (AMD EPYC, Intel Xeon).", "RPBE single point of a molecule in our DFT code, with a search for lower electronic states, 3 runs (4 to 8 atoms): 10 to 36 s each on 8 vCPUs (AMD EPYC, Intel Xeon).", "HSE06-D3(BJ) single point of a molecule in our DFT code, with a search for lower electronic states, 2 runs (4 atoms): 23 s each on 8 vCPUs (AMD EPYC).", "ωB97M-V single point of a molecule in our DFT code, with a search for lower electronic states, 2 runs (4 atoms): 61 to 68 s each on 8 vCPUs (AMD EPYC).", "HSE06-D3(BJ) single point of a molecule in our DFT code, with a search for lower electronic states (8 atoms): 32 s on 16 vCPUs (Intel Xeon).", "ωB97M-V single point of a molecule in our DFT code, with a search for lower electronic states (8 atoms): 72 s on 16 vCPUs (AMD EPYC).", "r²SCAN+rVV10 single point of the bulk crystal in our DFT code, with a search for lower electronic states (8 atoms): 5 s on 16 vCPUs (AMD EPYC).", "rev-vdW-DF2 single point of the bulk crystal in our DFT code, with a search for lower electronic states (8 atoms): 5 s on 16 vCPUs (AMD EPYC).", "RPBE single point of the bulk crystal in our DFT code, with a search for lower electronic states (8 atoms): 4 s on 16 vCPUs (AMD EPYC).", "HSE06-D3(BJ) single point of the bulk crystal in our DFT code, with a search for lower electronic states (8 atoms): 56 s on 16 vCPUs (AMD EPYC).", "ωB97M-V single point of the bulk crystal in our DFT code, with a search for lower electronic states (8 atoms): 18 s on one H200."]}